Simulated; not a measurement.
{"formula": "AlH3", "space_group": "Fd-3m", "property": "elastic stiffness", "method": {"name": "r²SCAN, from the stresses under strains of about 1% with the atoms relaxed, at 0 K", "program": "dft", "known_error": "In our tests of r²SCAN on semiconductors and insulators without moments, the bulk modulus was typically 6% from the measured one (167 crystals), and the shear modulus 4%, mostly too high (57)."}, "notes": ["The constants are the independent ones, in Voigt's notation.", "The first three moduli are a polycrystal's, as Hill's means of Reuss's and Voigt's bounds, and they give the sound speeds and the Debye temperature. The hydrostatic bulk modulus is a single crystal's, in the limit of zero pressure. The minimum conductivity is Cahill's estimate of what vibrations alone would carry in the same solid fully disordered, at high temperature, and isn't the crystal's.", "An elastically stable crystal can still have unstable vibrations.", "The remaining notes are on the crystal's structure and ground state.", "A real form can lie above another if it is made at high pressure or temperature. DFT can also misrank two forms, as r²SCAN puts rutile above anatase, and hcp Co above bcc.", "The gap in r²SCAN is typically 20 to 30% too narrow, by our tests."], "structure": {"origin_choice": 2, "cell": {"a": 9.003}, "sites": [["Al", "16c", 0, 0, 0], ["H", "48f", 0.3191, 0.125, 0.125]], "relaxed_in": "r²SCAN", "starting_structure": "a calculated one from the Materials Project"}, "values": {"bulk_modulus_GPa": 37.7, "shear_modulus_GPa": 34.7, "young_modulus_GPa": 79.7, "poisson_ratio": 0.15, "elastically_stable": true, "elastic_constants_GPa": {"C11": 76.5, "C12": 18.4, "C44": 39.2}, "density_g_per_cm3": 1.09, "hydrostatic_bulk_modulus_GPa": 37.7, "bulk_modulus_bounds_GPa": [37.7, 37.7], "shear_modulus_bounds_GPa": [34.3, 35.1], "universal_anisotropy_index": 0.12, "bulk_over_shear_modulus": 1.09, "young_moduli_along_x_y_z_GPa": [69.4, 69.4, 69.4], "linear_compressibilities_along_x_y_z_per_TPa": [8.83, 8.83, 8.83], "longitudinal_sound_speed_km_per_s": 8.77, "transverse_sound_speed_km_per_s": 5.64, "mean_sound_speed_km_per_s": 6.19, "debye_temperature_K": 819, "minimum_lattice_thermal_conductivity_W_per_m_K": 2.2}, "measured": ["Measured on AlH3 (R-3c): bulk modulus 40 GPa (synchrotron powder XRD under pressure).", "Measured on AlH3 (R-3c): bulk modulus 47.9 GPa (298 K, DAC XRD compression).", "Measured on AlH3 (R-3c): bulk modulus 40 GPa.", "Measured on AlH3 (R-3c): density 1.48 g/cm³."], "ground_state": {"method": "r²SCAN", "program": "dft", "energy_above_hull_meV_per_atom": 10, "magnetic_order": "none"}, "notes_on_the_results": {"notes": ["The remaining notes are on the crystal's structure and ground state.", "The crystal lies 10 meV per atom above another structure of this formula, one from the Materials Project in space group R-3c."]}, "run_times": {"this_property": ["r²SCAN relaxation in a fixed cell for the elastic constants, 2 runs (16 atoms, 5×5×5 k-mesh, 3 steps): 5 to 6 s each on 16 vCPUs (AMD EPYC).", "r²SCAN relaxation in a fixed cell for the elastic constants (16 atoms, 5×5×5 k-mesh, 1 step): 3 s on 4 vCPUs (AMD EPYC).", "Together these used 3.1 vCPU-minutes."]}}